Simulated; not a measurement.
{"formula": "Rb2BiCu3F12", "space_group": "R-3m", "property": "relaxed structure and formation energy", "method": {"name": "r²SCAN", "program": "dft", "known_error": "On oxides and halides in our tests, it missed measured formation enthalpies by 0.07 eV per atom and volumes by 1% on average. Its competing phases and elements may have used any of our builds. Put on one zero, their energies agreed within 0.13 meV per atom in nine of ten, but about one magnetic run in fifty ended in another state."}, "notes": ["A learned potential took the relaxation's first steps, and DFT finished it. No distortion of lower symmetry was looked for, except any that an order of spins or orbitals brings, so the crystal may be unstable against one.", "The values with spin–orbit coupling rest on a further run, with no atom moved and the spins started along c. All the others leave it out. In our tests on four compounds of Pb, formation energies lay 0.12 eV per atom below measured enthalpies on average without the coupling, and 0.03 below with it.", "The hull is built from a list of measured and predicted phases of these elements, in the same method. Most of those were relaxed by a learned potential and then loosely by DFT, which in a few left the potential's cell as it was.", "In our tests the cohesive energies of 22 transition metals missed by 0.4 eV per atom on average, and a compound carries its elements' errors in proportion.", "Without spin–orbit coupling, which lowers free atoms of Tl, Pb, Bi and Po, the cohesive energy is too high.", "A label such as F1 counts that element's sites, in the structure's order.", "The formation energy is relative to bcc Rb, rhombohedral Bi, fcc Cu and F₂ molecules.", "Our list of phases has no other structure of this formula, so none was compared.", "Without a U, r²SCAN can turn an insulating oxide or halide with moments into a metal.", "r²SCAN can give a metal moments that are too large, or that the real one lacks, and can choose the wrong order."], "caution": "Some of these results are doubtful; see the notes after them.", "structure": {"cell": {"a": 7.523, "c": 16.429}, "sites": [["Rb", "6c", 0, 0, 0.3919], ["Bi", "3a", 0, 0, 0], ["Cu", "9d", 0.5, 0, 0.5], ["F", "18h", 0.1253, 0.8747, 0.1549], ["F", "18h", 0.1685, 0.8315, 0.949]], "relaxed_in": "r²SCAN", "before_relaxation": {"source": "a calculated one from the Alexandria database", "space_group": "R-3m", "cell": {"a": 7.51, "c": 17.796}, "sites": [["Rb", "6c", 0, 0, 0.3885], ["Bi", "3a", 0, 0, 0], ["Cu", "9d", 0.5, 0, 0.5], ["F", "18h", 0.1283, 0.8717, 0.1644], ["F", "18h", 0.1614, 0.8386, 0.9455]]}}, "values": {"formation_energy_eV_per_atom": -2.261, "energy_above_hull_meV_per_atom": 38, "cohesive_energy_eV_per_atom": 3.71, "band_gap_eV": 0.0, "states_at_fermi_level_per_eV_per_atom": 0.06, "unenhanced_sommerfeld_coefficient_mJ_per_K2_per_mol_of_atoms": 0.13, "density_g_per_cm3": 4.94, "volume_Å3_per_atom": 14.91, "magnetic_order": "ferromagnetic", "kind_of_order_is_decided_in_this_method": false, "net_moment_μB_per_formula_unit": 4.0, "formation_energy_with_spin_orbit_eV_per_atom": -2.227, "band_gap_with_spin_orbit_eV": 0.0, "states_at_fermi_level_with_spin_orbit_per_eV_per_atom": 0.06, "dimensions_of_bonding": 3, "is_polar": false, "nearest_neighbours_Å": {"Cu–F": 1.9, "Bi–F": 2.35, "Rb–F": 2.8}, "neighbours": {"Rb": "9 F (3 at 2.80, 3 at 3.14 and 3 at 3.35 Å) [6 more F at 3.76 Å]", "Bi": "6 F at 2.35 Å", "Cu": "6 F (2 at 1.90 and 4 at 1.97 Å) [CuF₆ octahedron, angles 85 to 95°]", "F1": "2 Cu at 1.97 Å (146° apart) and 2 Rb at 3.14 and 3.35 Å", "F2": "1 Cu at 1.90 Å, 1 Bi at 2.35 Å (Cu–F–Bi 110°) and 1 Rb at 2.80 Å"}, "shortest_distances_of_other_pairs_Å": {"Bi–Cu": 3.49, "Rb–Rb": 3.55, "Cu–Cu": 3.76}, "lowest_mixture_of_other_formulas": [{"formula": "RbCu2F6", "space_group": "Fd-3m", "share_of_atoms": 0.5, "formation_energy_eV_per_atom": -2.114, "structure_is_from": "Alexandria"}, {"formula": "RbBi3F10", "space_group": "Fm-3m", "share_of_atoms": 0.259, "formation_energy_eV_per_atom": -2.698, "structure_is_from": "the Materials Project"}, {"formula": "RbCuF3", "space_group": "I4/mcm", "share_of_atoms": 0.185, "formation_energy_eV_per_atom": -2.38, "structure_is_from": "the Materials Project"}, {"formula": "CuF2", "space_group": "P2_1/c", "share_of_atoms": 0.056, "formation_energy_eV_per_atom": -1.833, "structure_is_from": "the Materials Project"}], "energy_above_that_mixture_meV_per_atom": 38}, "notes_on_the_results": {"notes": ["The states at the Fermi level are averaged over about 0.1 eV. Its bands overlap so little that this average may be what gives it most of them, so they and the Sommerfeld coefficient are only rough.", "Through its 6 F, Bi shares corners with 6 Cu. Through its 6 F, Cu shares corners with 2 Bi and 4 Cu (Cu–F–Cu 146°). That count leaves out Rb.", "The magnetic order is undecided, since the lowest states are too close to rank with confidence.", "It has no gap, as the valence and conduction bands overlap, by at least 0.03 eV.", "With spin–orbit coupling it has no gap, as the valence and conduction bands, of both spins together, overlap by at least 0.02 eV. Without it there is none, as they overlap by at least 0.03 eV. The two overlaps come from different k-points, so a change in them needn't all be the coupling's."]}, "run_times": {"relaxation_and_ground_state": ["The learned potential PET-MAD, first guess at the structure, which DFT may not use (18 atoms): 9 s on 4 vCPUs (AMD EPYC).", "r²SCAN single point, 6 runs (18 atoms): from 13 s (80 k-points, light settings) to 26 s (96 k-points, spin-polarised, light settings) on 4 vCPUs (Intel Xeon), summing to 2.0 min.", "r²SCAN single point, 18 runs (spin-polarised): from 9 s (36 atoms, 49 k-points, light settings) to 3.0 min (72 atoms, 100 k-points) on 16 vCPUs, summing to 9.2 min.", "r²SCAN relaxation, 6 runs (spin-polarised): from 10 s (18 atoms, 80 k-points, 3 steps) to 5.4 min (36 atoms, 108 k-points, 15 steps) on 16 vCPUs (Intel Xeon), summing to 13 min.", "r²SCAN single point with band energies, 4 runs (18 atoms, 400 k-points, spin-polarised): from 16 s (bands at 12 k-points) to 29 s (bands at 89 k-points) on 16 vCPUs (Intel Xeon), summing to 93 s.", "r²SCAN single point with density of states (18 atoms, 80 k-points, 640-point k-mesh for the density of states, spin-polarised): 30 s on 16 vCPUs (Intel Xeon).", "r²SCAN+SOC single point with density of states (18 atoms, 80 k-points, 640-point k-mesh for the density of states): 3.4 min on 16 vCPUs (Intel Xeon).", "r²SCAN+SOC single point with band energies (18 atoms, 80 k-points, bands at 14 k-points): 27 s on 16 vCPUs (Intel Xeon).", "Together these used 7.6 vCPU-hours."]}}